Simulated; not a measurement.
{"formula": "LiCuIn2Se4", "space_group": "I-4", "property": "relaxed structure and formation energy", "method": {"name": "r²SCAN+rVV10", "program": "dft", "known_error": "On compounds with a large volume per atom in our tests, it missed measured formation enthalpies by 0.06 eV per atom and volumes by 1.7% on average. Its competing phases and elements may have used any of our builds. Put on one zero, their energies agreed within 0.13 meV per atom in nine of ten, but about one magnetic run in fifty ended in another state."}, "notes": ["A learned potential took the relaxation's first steps, and DFT finished it. No distortion of lower symmetry was looked for, except any that an order of spins or orbitals brings, so the crystal may be unstable against one.", "The hull is built from a list of measured and predicted phases of these elements, in the same method. Most of those were relaxed by a learned potential and then loosely by DFT, which in a few left the potential's cell as it was.", "In our tests the cohesive energies of 22 transition metals missed by 0.4 eV per atom on average, and a compound carries its elements' errors in proportion.", "A label such as In1 counts that element's sites, in the structure's order.", "The formation energy is relative to bcc Li, fcc Cu, fcc In and trigonal Se.", "Our list of phases has no other structure of this formula, so none was compared.", "The relaxed crystal is itself among the listed phases, one from the Materials Project.", "r²SCAN+rVV10 puts Cu's and Ag's filled d levels too high, so such a compound's gap is typically 0.6 to 1.1 eV too narrow, and can close."], "structure": {"cell": {"a": 5.832, "c": 11.72}, "sites": [["Li", "2a", 0, 0, 0], ["Cu", "2c", 0, 0.5, 0.25], ["In", "2b", 0, 0, 0.5], ["In", "2d", 0, 0.5, 0.75], ["Se", "8g", 0.2291, 0.257, 0.1281]], "relaxed_in": "r²SCAN+rVV10", "before_relaxation": {"source": "a calculated one from the Materials Project", "space_group": "I-4", "cell": {"a": 5.952, "c": 11.821}, "sites": [["Li", "2a", 0, 0, 0], ["Cu", "2c", 0, 0.5, 0.25], ["In", "2b", 0, 0, 0.5], ["In", "2d", 0, 0.5, 0.75], ["Se", "8g", 0.2299, 0.2587, 0.1286]]}}, "values": {"formation_energy_eV_per_atom": -0.777, "energy_above_hull_meV_per_atom": 5, "cohesive_energy_eV_per_atom": 3.51, "band_gap_eV": 0.83, "gap_is_direct": true, "least_direct_gap_eV": 0.83, "density_g_per_cm3": 5.13, "volume_Å3_per_atom": 24.91, "magnetic_order": "none", "dimensions_of_bonding": 3, "is_polar": false, "nearest_neighbours_Å": {"Cu–Se": 2.42, "Li–Se": 2.51, "In–Se": 2.6}, "neighbours": {"Li": "4 Se at 2.51 Å [LiSe₄ tetrahedron]", "Cu": "4 Se at 2.42 Å [CuSe₄ tetrahedron]", "In1": "4 Se at 2.60 Å [InSe₄ tetrahedron]", "In2": "4 Se at 2.60 Å [InSe₄ tetrahedron]", "Se": "1 Cu at 2.42 Å, 1 Li at 2.51 Å and 2 In at 2.60 Å"}, "lowest_mixture_of_other_formulas": [{"formula": "CuInSe2", "space_group": "I-42d", "share_of_atoms": 0.5, "formation_energy_eV_per_atom": -0.537, "structure_is_from": "the Materials Project"}, {"formula": "LiInSe2", "space_group": "I-42d", "share_of_atoms": 0.5, "formation_energy_eV_per_atom": -1.027, "structure_is_from": "the Materials Project"}], "energy_above_that_mixture_meV_per_atom": 5}, "measured": ["Measured on LiIn2CuSe4 (alloy, I-42d): band gap 1.5 eV."], "notes_on_the_results": {"notes": ["Through its 4 Se, Li shares corners with 4 Cu and 8 In. Through its 4 Se, Cu shares corners with 4 Li and 8 In. Through its 4 Se, each In shares corners with 4 Li, 4 Cu and 4 In (In–Se–In 105°).", "No moments survive from a start with parallel spins.", "The band gap is direct, at Γ."]}, "run_times": {"relaxation_and_ground_state": ["The learned potential PET-MAD, first guess at the structure, which DFT may not use (8 atoms): 14 s on 4 vCPUs (AMD EPYC).", "r²SCAN+rVV10 single point, 2 runs (8 atoms): 12 s (4×4×4 k-mesh, spin-polarised) and 43 s (256 k-points) on 4 vCPUs.", "r²SCAN+rVV10 single point (8 atoms, 200 k-points): 6 s on 16 vCPUs (AMD EPYC).", "r²SCAN+rVV10 relaxation (8 atoms, 5×5×5 k-mesh, 5 steps): 21 s on 4 vCPUs (AMD EPYC).", "r²SCAN+rVV10 single point with band energies (8 atoms, 128 k-points, bands at 97 k-points): 17 s on 4 vCPUs (AMD EPYC 9R45).", "r²SCAN+rVV10 single point with band energies (8 atoms, 128 k-points, bands at 3 k-points): 5 s on 16 vCPUs (AMD EPYC).", "Together these used 10 vCPU-minutes."]}}